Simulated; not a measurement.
{"formula": "Ac2AuIrO8", "space_group": "P-1", "property": "magnetic ground state among collinear orders", "method": {"name": "r²SCAN", "program": "The DFT code, and the DFT code for spin–orbit coupling, in r²SCAN's locally collinear form", "known_error": "On insulators without a U in our tests, it told rightly whether a magnet has a net moment or is an antiferromagnet in 124 of 135, missed measured ordered moments by 0.4 μB on average, and gave an order to 9 of 22 that really have none."}, "notes": ["The moments are spins alone, and a site's is that within a sphere whose radius is about 0.4 of its atom's shortest bond. That holds only a third to three quarters of a 4d or 5d ion's spin.", "A label such as O2 counts that element's sites, in the structure's order.", "The values with spin–orbit coupling rest on a further run, with no atom moved and the spins started along c. All the others leave it out.", "The magnetic orders were compared without spin–orbit coupling, which is strong on Ir, and can change which is lowest."], "caution": "Some of these results are doubtful; see the notes after them.", "values": {"magnetic_order": "antiferromagnetic", "kind_of_order_is_decided_in_this_method": true, "net_moment_μB_per_formula_unit": 0.0, "site_moments_μB": {"Ir": [0.54, -0.54], "O2": [0.19, -0.19], "O4": [0.19, -0.19]}, "with_spin_orbit": {"sizes_of_spin_moments_μB": {"Ir": 0.49, "O": {"from": 0.02, "to": 0.18}}}, "without_it_on_the_same_k_points": {"sizes_of_spin_moments_μB": {"Ir": 0.54, "O": {"from": 0.02, "to": 0.19}}}, "list_of_orders": [{"order": "the ground state's order (spins opposed in all of the Ir–Ir pairs at 4.46 Å, none at 5.40 Å and none at 7.21 Å)", "energy_meV_per_magnetic_atom": -11.8}, {"order": "spins opposed in all of the Ir–Ir pairs at 4.46 Å, none at 5.40 Å and all at 7.21 Å", "energy_meV_per_magnetic_atom": -11.7}, {"order": "spins opposed in all of the Ir–Ir pairs at 4.46 Å, all at 5.40 Å and none at 7.21 Å", "energy_meV_per_magnetic_atom": -7.0}, {"order": "spins opposed in all of the Ir–Ir pairs at 4.46 Å, all at 5.40 Å and all at 7.21 Å", "energy_meV_per_magnetic_atom": -6.3}, {"order": "parallel spins", "energy_meV_per_magnetic_atom": 0}]}, "structure": {"cell": {"a": 4.452, "b": 5.401, "c": 7.219, "alpha": 84.43, "beta": 87.54, "gamma": 84.28}, "sites": [["Au", "1a", 0, 0, 0], ["Ac", "2i", 0.306, 0.4852, 0.7537], ["Ir", "1b", 0, 0, 0.5], ["O", "2i", 0.2037, 0.0081, 0.7449], ["O", "2i", 0.2, 0.2636, 0.3855], ["O", "2i", 0.2192, 0.6621, 0.0622], ["O", "2i", 0.3065, 0.7654, 0.4377]], "relaxed_in": "r²SCAN", "starting_structure": "a calculated one from the Alexandria database"}, "ground_state": {"method": "r²SCAN", "program": "The DFT code, and the DFT code for spin–orbit coupling, in r²SCAN's locally collinear form", "energy_above_hull_meV_per_atom": 60}, "notes_on_the_results": {"notes": ["By their coarse meshes of k-points, the list's energies can be several meV off.", "Spins are opposed in all of the Ir–Ir pairs at 4.45 Å and in none at 5.40 Å. The spins form alternating (100) layers, 4.4 Å apart.", "This is the lowest state found from 12 collinear starts. The list's distances and energies, per Ir, are from rougher runs with fewer k-points, on the structure relaxed from parallel spins. With the two compared states relaxed and with the full k-points, this state lies 14.2 meV per Ir below parallel spins. The list leaves out further states, from −0.3 up.", "Without a U, the gap in r²SCAN of a compound with moments on an open d shell can be several times too narrow.", "The two runs' gaps are 0.12 eV with the coupling and 0.12 eV without it. The gap with the coupling is given as it stands, so its difference from the ground state's own gap includes the change of PAW data. The spins' common axis was held where it started, and another may be lower in energy.", "With spin–orbit coupling, Ir's spin density can point many ways within each atom, and r²SCAN has no unique form for that. The run with it takes the locally collinear form, which follows the spin's direction at each point. The gap and Ir's spin can depend strongly on that choice, and on the code. The projected form, which is the DFT code's default and takes only the spin along one axis, tends to give narrower gaps, and the multicollinear form wider ones. None is known to be the most accurate.", "The integral of the spin density's size, whatever its direction, is 1.84 μB per formula unit with the coupling and 1.94 without it."]}}